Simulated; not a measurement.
{"formula": "CoO2", "space_group": "C2/m", "property": "magnetic ordering temperature, exchange couplings and magnons", "method": {"name": "r²SCAN+U+rVV10 (U = 2.3 eV on Co) fit to collinear orders' energies, with a classical Monte Carlo", "program": "The DFT code and UppASD 6.0.2", "known_error": "On oxides and fluorides with a U it was mostly too low, and came within a quarter of the measured ordering temperature for 7 of 9 in our first test but only 1 of 11 in a second, where it gave 0.1 to 2 times the measured one, and it was far too high for a ferromagnetic iodide."}, "notes": ["The couplings are from the energies of collinear orders, with the relaxed crystal held. 36 runs were made, in cells of up to 12 atoms. The k-meshes have 72 to 160 points.", "The magnons are from linear spin-wave theory without anisotropy.", "The Curie–Weiss temperature is much rougher than an ordering temperature, and can have the wrong sign where couplings compete.", "A coupling's neighbours are the number of such pairs that an atom of its first site has, on average.", "With the same couplings, quantum spins S would have mean-field and Curie–Weiss temperatures (S + 1)/S times as large as these classical ones.", "With a U the couplings and magnons may still be too strong. Classical spins order too low, which can hide that in the temperature.", "The remaining notes are on the crystal's structure and ground state.", "In our tests on oxides, the gap in r²SCAN with a U missed measured ones by 0.5 eV on average, and was about as often too wide as too narrow.", "r²SCAN+U+rVV10 can choose the wrong magnetic order, or give one to a crystal that really has none."], "caution": "The crystal's structure or ground state is in some doubt; see the notes after the results.", "structure": {"cell": {"a": 4.895, "b": 2.783, "c": 5.425, "beta": 126.36}, "sites": [["Co", "2a", 0, 0, 0], ["O", "4i", 0.4726, 0, 0.2129]], "relaxed_in": "r²SCAN+U+rVV10 (U = 2.3 eV on Co)", "starting_structure": "a calculated one from the Materials Project"}, "values": {"neel_temperature_K": 45, "mean_field_temperature_K": 73, "curie_weiss_temperature_K": -90, "model_keeps_the_order": true, "magnon_bandwidth_meV": 41, "fastest_magnon_speed_km_per_s": 15, "slowest_magnon_speed_km_per_s": 4.9, "mean_spins_with_what_they_induce_μB": {"Co": 1.0}, "chief_couplings": [{"pair": "Co–Co", "distance_Å": 2.78, "neighbours": 2, "spins": "parallel", "J_meV": -1.24}, {"pair": "Co–Co", "distance_Å": 2.82, "neighbours": 4, "spins": "opposed", "J_meV": -4.78}, {"pair": "Co–Co", "distance_Å": 4.65, "neighbours": 4, "spins": "parallel", "J_meV": 0.07}, {"pair": "Co–Co", "distance_Å": 4.68, "neighbours": 2, "spins": "opposed", "J_meV": 0.06}, {"pair": "Co–Co", "distance_Å": 4.84, "neighbours": 4, "spins": "opposed", "J_meV": -0.43}, {"pair": "Co–Co", "distance_Å": 4.89, "neighbours": 2, "spins": "parallel", "J_meV": -0.53}, {"pair": "Co–Co", "distance_Å": 5.43, "neighbours": 2, "spins": "opposed", "J_meV": -0.1}, {"pair": "Co–Co", "distance_Å": 5.45, "neighbours": 4, "spins": "opposed", "J_meV": -0.06}, {"pair": "Co–Co", "distance_Å": 5.57, "neighbours": 2, "spins": "parallel", "J_meV": 0.26}, {"pair": "Co–Co", "distance_Å": 5.63, "neighbours": 4, "spins": "parallel", "J_meV": 0.09}, {"pair": "Co–Co", "distance_Å": 6.09, "neighbours": 8, "spins": "half opposed", "J_meV": 0.03}, {"pair": "Co–Co", "distance_Å": 6.17, "neighbours": 4, "spins": "parallel", "J_meV": 0.03}, {"pair": "Co–Co", "distance_Å": 7.27, "neighbours": 4, "spins": "opposed", "J_meV": 0.0}]}, "ground_state": {"method": "r²SCAN+U+rVV10", "program": "dft", "energy_above_hull_meV_per_atom": 200, "magnetic_order": "antiferromagnetic"}, "notes_on_the_results": {"notes": ["They are fitted to E = −Σ J e·e over pairs of unit vectors, so a positive J favours parallel spins. There are 15 couplings, out to 7.3 Å, which take in those of longer bonds. Of the couplings, 1 is too small to tell from none, and taken as none. The fit misses the energies by 0.01 meV per spin, where those energies span 21 meV per spin.", "All of one atom's couplings add up to: Co +18.8 meV. In such a sum each counts as positive where it favours this order. In the model, parallel spins lie 21 meV per spin above this order, with the structure held.", "In the model this order is stable against every small turn, so no spiral, canting or other order lies lower.", "The remaining notes are on the crystal's structure and ground state.", "The crystal's relaxation moved far from the starting structure.", "The crystal's structure is within 0.1 Å of space group R-3m.", "Another structure of this formula, one from our own calculations in space group Pnnm, lies 85 meV per atom below the crystal.", "Another structure of this formula, in space group C2/m, lies 52 meV per atom below the crystal."]}, "run_times": {"this_property": ["r²SCAN+U+rVV10 single point, 22 runs (spin-polarised): from 8 s (6 atoms, 160 k-points) to 16 s (12 atoms, 80 k-points) on 4 vCPUs (AMD EPYC), summing to 4.4 min.", "r²SCAN+U+rVV10 single point, 14 runs (12 atoms, spin-polarised): from 6 s (80 k-points) to 11 s (84 k-points) on 16 vCPUs (AMD EPYC), summing to 1.9 min.", "UppASD, classical Heisenberg Monte Carlo temperature scan with the model's ground state and spin waves (2 spins and 46 couplings per cell, supercells of some thousands of spins): 25 s on 16 vCPUs (AMD EPYC).", "Together these used 55 vCPU-minutes."]}}